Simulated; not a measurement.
{"material": "Si₀.₀₉₃₇₅Ge₀.₉₀₆₂₅/Si₀.₆₈₇₅Ge₀.₂₁₈₇₅Sn₀.₀₉₃₇₅ on Ge(001)", "family": "junctions of silicon, germanium and tin", "design": {"substrate": "Ge", "face": "001", "first": "Si0.09375Ge0.90625", "second": "Si0.6875Ge0.21875Sn0.09375"}, "junction": "Si₀.₀₉₃₇₅Ge₀.₉₀₆₂₅/Si₀.₆₈₇₅Ge₀.₂₁₈₇₅Sn₀.₀₉₃₇₅ on Ge(001)", "substrate": "Ge", "face": "001", "method": "VASP. Each layer is strained to the substrate's lattice and relaxed in r²SCAN+rVV10. Its band edges are HSE06's, plus the shift that spin–orbit coupling gives the valence edge in r²SCAN. A superlattice of the two, relaxed in r²SCAN, lines them up. An alloy's conduction edge is the centre of its lowest unfolded valley. Its valence edge comes from the centre of its cell's three top levels, split again by the standard three-band formula, with its parents' calculated splitting under this strain and the cell's own strength of spin–orbit coupling.", "check_against_measurements": {"summary": "Against 19 measured junctions on (001), the barrier for holes missed by 0.10 eV on average, which passed narrowly. Most were measured by only one laboratory each, 17 have pure silicon as one side, and only three differ in tin, by up to 10%. The four barriers for electrons all join silicon to alloys with at most 35% germanium, so those in germanium-rich or tin alloys are unchecked, as are junctions of germanium with its tin alloys, the (110) face and the gaps.", "properties": {"barrier for holes": {"bar": "met", "least_change_taken_as_resolved": "0.2 eV"}, "barrier for electrons": {"bar": "missed, with only four measured junctions against the six needed, though those were 0.05 eV off on average", "least_change_taken_as_resolved": "0.2 eV"}}}, "limits": "The atoms are at rest and the interfaces abrupt. Each layer is taken as coherent and uniform, whether or not it could be grown so. This method's gaps are mostly too small, by up to about 0.3 eV in cubic III–V compounds, 0.5 in cubic II–VI ones and 0.9 in ZnO, so it can close a narrow gap that is really open. Against the centre of the top levels in cells of 256 atoms, in r²SCAN without spin–orbit coupling, an alloy's valence edge was mostly within 0.04 eV, but up to 0.12 too low in alloys of very unlike anions, whose highest, partly localised level lay up to 0.18 above it. The small cell also mixes the valleys, so the conduction edge can lie 0.3 eV above the cell's lowest level, and is then uncertain by about 0.1.", "definition": "A barrier is the step in energy that a carrier meets in passing from the first layer into the second, as the mean of the superlattice's two interfaces. For electrons it is the second layer's conduction edge less the first's, and for holes the first layer's valence edge less the second's.", "barriers_eV": {"HSE06": {"electrons": -0.37, "holes": 0.247}, "HSE06 with spin–orbit coupling": {"electrons": -0.37, "holes": 0.292}}, "alignment_as_calculated": "of type II, with electrons in the second layer and holes in the first, whose edges lie 0.41 eV apart", "first_layer": {"material": "Si0.09375Ge0.90625", "cell": "one special quasirandom structure of 32 atoms", "unstrained_a_by_Vegards_law_A": 5.63, "mean_strain_in_plane_percent": 0.36, "strain_along_growth_axis_percent": -0.31, "mean_tensile_stress_in_plane_GPa": 0.6, "mean_bond_lengths_A": {"Ge–Ge": 2.448, "Si–Ge": 2.411, "Si–Si": 2.372}, "band_gap_eV": {"HSE06": 0.851, "HSE06 with spin–orbit coupling": 0.776}, "HSE06_valleys_above_conduction_edge_eV": {"L": [0.03, 0.0, 0.0, 0.01], "Δ": [0.18, 0.18, 0.1], "Γ": [0.25], "X": [0.3, 0.33, 0.25]}, "splitting_of_top_two_valence_bands_from_its_parents_under_this_strain_eV": 0.033, "small_cells_own_highest_level_above_the_valence_edge_eV": 0.001, "structure_before_relaxing": {"cell_A": [[7.99, 0.0, 0.0], [0.0, 7.99, 0.0], [0.0, 0.0, 11.223]], "symbols": ["Si", "Si", "Ge", "Ge", "Ge", "Ge", "Ge", "Ge", "Ge", "Ge", "Ge", "Ge", "Ge", "Ge", "Ge", "Ge", "Ge", "Ge", "Si", "Ge", "Ge", "Ge", "Ge", "Ge", "Ge", "Ge", "Ge", "Ge", "Ge", "Ge", "Ge", "Ge"], "positions_A": [[0.0, 0.0, 0.701], [1.998, 0.0, 2.104], [1.998, 1.998, 3.507], [0.0, 1.998, 4.91], [0.0, 0.0, 6.313], [1.998, 0.0, 7.715], [1.998, 1.998, 9.118], [0.0, 1.998, 10.521], [0.0, 3.995, 0.701], [1.998, 3.995, 2.104], [1.998, 5.993, 3.507], [0.0, 5.993, 4.91], [0.0, 3.995, 6.313], [1.998, 3.995, 7.715], [1.998, 5.993, 9.118], [0.0, 5.993, 10.521], [3.995, 0.0, 0.701], [5.993, 0.0, 2.104], [5.993, 1.998, 3.507], [3.995, 1.998, 4.91], [3.995, 0.0, 6.313], [5.993, 0.0, 7.715], [5.993, 1.998, 9.118], [3.995, 1.998, 10.521], [3.995, 3.995, 0.701], [5.993, 3.995, 2.104], [5.993, 5.993, 3.507], [3.995, 5.993, 4.91], [3.995, 3.995, 6.313], [5.993, 3.995, 7.715], [5.993, 5.993, 9.118], [3.995, 5.993, 10.521]]}, "structure_after_relaxing": {"cell_A": [[7.99, 0.0, 0.0], [0.0, 7.99, 0.0], [0.0, 0.0, 11.225]], "symbols": ["Si", "Si", "Ge", "Ge", "Ge", "Ge", "Ge", "Ge", "Ge", "Ge", "Ge", "Ge", "Ge", "Ge", "Ge", "Ge", "Ge", "Ge", "Si", "Ge", "Ge", "Ge", "Ge", "Ge", "Ge", "Ge", "Ge", "Ge", "Ge", "Ge", "Ge", "Ge"], "positions_A": [[0.022, 0.004, 0.731], [1.971, 0.001, 2.083], [1.992, 1.967, 3.478], [-0.025, 1.993, 4.88], [-0.004, 0.005, 6.307], [1.998, 0.005, 7.711], [1.994, 1.994, 9.127], [0.006, 1.966, 10.554], [-0.004, 3.991, 0.708], [1.997, 3.995, 2.104], [1.992, 6.025, 3.478], [0.003, 5.996, 4.904], [-0.0, 3.99, 6.301], [1.993, 3.991, 7.716], [1.993, 5.997, 9.126], [0.001, 6.024, 10.56], [3.972, 0.005, 0.731], [6.02, 0.027, 2.105], [5.996, 1.992, 3.5], [4.018, 1.989, 4.874], [3.999, 0.005, 6.307], [5.993, 0.0, 7.717], [5.999, 1.989, 9.134], [3.992, 1.993, 10.53], [4.0, 3.992, 0.707], [5.993, 3.968, 2.128], [5.996, 5.997, 3.502], [3.99, 6.001, 4.898], [3.995, 3.99, 6.301], [5.997, 3.995, 7.724], [5.998, 6.001, 9.134], [3.996, 5.999, 10.536]]}}, "second_layer": {"material": "Si0.6875Ge0.21875Sn0.09375", "cell": "one special quasirandom structure of 32 atoms", "unstrained_a_by_Vegards_law_A": 5.583, "mean_strain_in_plane_percent": 1.2, "strain_along_growth_axis_percent": -1.13, "mean_tensile_stress_in_plane_GPa": 2.0, "mean_bond_lengths_A": {"Ge–Ge": 2.475, "Ge–Sn": 2.586, "Si–Ge": 2.419, "Si–Si": 2.382, "Si–Sn": 2.548}, "band_gap_eV": {"HSE06": 0.728, "HSE06 with spin–orbit coupling": 0.699}, "HSE06_valleys_above_conduction_edge_eV": {"Δ": [0.26, 0.25, 0.0], "X": [0.31, 0.32, 0.13], "L": [0.66, 0.57, 0.65, 0.67], "Γ": [1.67]}, "splitting_of_top_two_valence_bands_from_its_parents_under_this_strain_eV": 0.123, "small_cells_own_highest_level_above_the_valence_edge_eV": -0.027, "structure_before_relaxing": {"cell_A": [[7.99, 0.0, 0.0], [0.0, 7.99, 0.0], [0.0, 0.0, 11.041]], "symbols": ["Si", "Si", "Ge", "Si", "Si", "Si", "Si", "Si", "Si", "Si", "Si", "Si", "Sn", "Si", "Si", "Si", "Si", "Ge", "Si", "Ge", "Si", "Ge", "Si", "Si", "Si", "Ge", "Sn", "Si", "Ge", "Ge", "Si", "Sn"], "positions_A": [[0.0, 0.0, 0.69], [1.998, 0.0, 2.07], [1.998, 1.998, 3.45], [0.0, 1.998, 4.831], [0.0, 0.0, 6.211], [1.998, 0.0, 7.591], [1.998, 1.998, 8.971], [0.0, 1.998, 10.351], [0.0, 3.995, 0.69], [1.998, 3.995, 2.07], [1.998, 5.993, 3.45], [0.0, 5.993, 4.831], [0.0, 3.995, 6.211], [1.998, 3.995, 7.591], [1.998, 5.993, 8.971], [0.0, 5.993, 10.351], [3.995, 0.0, 0.69], [5.993, 0.0, 2.07], [5.993, 1.998, 3.45], [3.995, 1.998, 4.831], [3.995, 0.0, 6.211], [5.993, 0.0, 7.591], [5.993, 1.998, 8.971], [3.995, 1.998, 10.351], [3.995, 3.995, 0.69], [5.993, 3.995, 2.07], [5.993, 5.993, 3.45], [3.995, 5.993, 4.831], [3.995, 3.995, 6.211], [5.993, 3.995, 7.591], [5.993, 5.993, 8.971], [3.995, 5.993, 10.351]]}, "structure_after_relaxing": {"cell_A": [[7.99, 0.0, 0.0], [0.0, 7.99, 0.0], [0.0, 0.0, 11.039]], "symbols": ["Si", "Si", "Ge", "Si", "Si", "Si", "Si", "Si", "Si", "Si", "Si", "Si", "Sn", "Si", "Si", "Si", "Si", "Ge", "Si", "Ge", "Si", "Ge", "Si", "Si", "Si", "Ge", "Sn", "Si", "Ge", "Ge", "Si", "Sn"], "positions_A": [[0.046, 0.014, 0.63], [1.996, -0.003, 2.036], [1.962, 1.973, 3.411], [-0.016, 1.876, 4.75], [0.049, 0.035, 6.197], [1.977, 0.037, 7.596], [2.008, 1.981, 8.996], [0.033, 1.995, 10.33], [0.045, 3.979, 0.639], [1.98, 3.998, 2.07], [2.017, 6.019, 3.407], [0.137, 6.119, 4.821], [0.037, 3.964, 6.186], [2.053, 3.967, 7.714], [1.896, 6.015, 8.905], [0.014, 5.995, 10.342], [3.953, 0.134, 0.734], [6.003, 0.122, 1.958], [6.02, 1.963, 3.454], [4.001, 1.967, 4.834], [3.947, -0.013, 6.251], [6.015, 0.009, 7.574], [5.981, 1.979, 9.041], [3.961, 1.981, 10.353], [3.957, 3.861, 0.743], [6.019, 3.864, 2.004], [5.974, 6.014, 3.46], [3.861, 6.021, 4.909], [3.943, 4.008, 6.259], [5.93, 3.987, 7.691], [6.098, 6.014, 8.957], [3.986, 6.008, 10.378]]}}, "superlattice_before_relaxing": {"cell_A": [[7.99, 0.0, 0.0], [0.0, 7.99, 0.0], [0.0, 0.0, 33.396]], "symbols": ["Si", "Si", "Ge", "Ge", "Ge", "Ge", "Ge", "Ge", "Ge", "Ge", "Ge", "Ge", "Ge", "Ge", "Ge", "Ge", "Ge", "Ge", "Si", "Ge", "Ge", "Ge", "Ge", "Ge", "Ge", "Ge", "Ge", "Ge", "Ge", "Ge", "Ge", "Ge", "Si", "Si", "Ge", "Ge", "Ge", "Ge", "Ge", "Ge", "Ge", "Ge", "Si", "Ge", "Ge", "Ge", "Ge", "Ge", "Si", "Si", "Ge", "Si", "Si", "Si", "Si", "Si", "Si", "Si", "Si", "Si", "Sn", "Si", "Si", "Si", "Si", "Ge", "Si", "Ge", "Si", "Ge", "Si", "Si", "Si", "Ge", "Sn", "Si", "Ge", "Ge", "Si", "Sn", "Si", "Si", "Ge", "Si", "Si", "Si", "Si", "Si", "Si", "Ge", "Si", "Ge", "Si", "Ge", "Sn", "Si"], "positions_A": [[0.022, 0.004, 0.731], [1.971, 0.001, 2.083], [1.992, 1.967, 3.478], [7.966, 1.993, 4.88], [7.986, 0.005, 6.307], [1.998, 0.005, 7.711], [1.994, 1.994, 9.127], [0.006, 1.966, 10.554], [7.986, 3.991, 0.708], [1.997, 3.995, 2.104], [1.992, 6.025, 3.478], [0.003, 5.996, 4.904], [7.99, 3.99, 6.301], [1.993, 3.991, 7.716], [1.993, 5.997, 9.126], [0.001, 6.024, 10.56], [3.972, 0.005, 0.731], [6.02, 0.027, 2.105], [5.996, 1.992, 3.5], [4.018, 1.989, 4.874], [3.999, 0.005, 6.307], [5.993, 0.0, 7.717], [5.999, 1.989, 9.134], [3.992, 1.993, 10.53], [4.0, 3.992, 0.707], [5.993, 3.968, 2.128], [5.996, 5.997, 3.502], [3.99, 6.001, 4.898], [3.995, 3.99, 6.301], [5.997, 3.995, 7.724], [5.998, 6.001, 9.134], [3.996, 5.999, 10.536], [0.022, 0.004, 11.955], [1.971, 0.001, 13.308], [1.992, 1.967, 14.703], [7.966, 1.993, 16.105], [7.986, 3.991, 11.933], [1.997, 3.995, 13.329], [1.992, 6.025, 14.703], [0.003, 5.996, 16.129], [3.972, 0.005, 11.956], [6.02, 0.027, 13.33], [5.996, 1.992, 14.725], [4.018, 1.989, 16.099], [4.0, 3.992, 11.932], [5.993, 3.968, 13.353], [5.996, 5.997, 14.727], [3.99, 6.001, 16.123], [0.046, 0.014, 17.467], [1.996, 7.987, 18.873], [1.962, 1.973, 20.248], [7.974, 1.876, 21.587], [0.049, 0.035, 23.034], [1.977, 0.037, 24.433], [2.008, 1.981, 25.833], [0.033, 1.995, 27.167], [0.045, 3.979, 17.476], [1.98, 3.998, 18.908], [2.017, 6.019, 20.244], [0.137, 6.119, 21.658], [0.037, 3.964, 23.024], [2.053, 3.967, 24.551], [1.896, 6.015, 25.742], [0.014, 5.995, 27.179], [3.953, 0.134, 17.571], [6.003, 0.122, 18.795], [6.02, 1.963, 20.292], [4.001, 1.967, 21.671], [3.947, 7.978, 23.088], [6.015, 0.009, 24.411], [5.981, 1.979, 25.878], [3.961, 1.981, 27.19], [3.957, 3.861, 17.58], [6.019, 3.864, 18.841], [5.974, 6.014, 20.298], [3.861, 6.021, 21.746], [3.943, 4.008, 23.096], [5.93, 3.987, 24.528], [6.098, 6.014, 25.794], [3.986, 6.008, 27.215], [0.046, 0.014, 28.507], [1.996, 7.987, 29.912], [1.962, 1.973, 31.287], [7.974, 1.876, 32.626], [0.045, 3.979, 28.515], [1.98, 3.998, 29.947], [2.017, 6.019, 31.284], [0.137, 6.119, 32.698], [3.953, 0.134, 28.61], [6.003, 0.122, 29.834], [6.02, 1.963, 31.331], [4.001, 1.967, 32.71], [3.957, 3.861, 28.619], [6.019, 3.864, 29.881], [5.974, 6.014, 31.337], [3.861, 6.021, 32.785]]}, "superlattice_after_relaxing": {"cell_A": [[7.99, 0.0, 0.0], [0.0, 7.99, 0.0], [0.0, 0.0, 33.396]], "symbols": ["Si", "Si", "Ge", "Ge", "Ge", "Ge", "Ge", "Ge", "Ge", "Ge", "Ge", "Ge", "Ge", "Ge", "Ge", "Ge", "Ge", "Ge", "Si", "Ge", "Ge", "Ge", "Ge", "Ge", "Ge", "Ge", "Ge", "Ge", "Ge", "Ge", "Ge", "Ge", "Si", "Si", "Ge", "Ge", "Ge", "Ge", "Ge", "Ge", "Ge", "Ge", "Si", "Ge", "Ge", "Ge", "Ge", "Ge", "Si", "Si", "Ge", "Si", "Si", "Si", "Si", "Si", "Si", "Si", "Si", "Si", "Sn", "Si", "Si", "Si", "Si", "Ge", "Si", "Ge", "Si", "Ge", "Si", "Si", "Si", "Ge", "Sn", "Si", "Ge", "Ge", "Si", "Sn", "Si", "Si", "Ge", "Si", "Si", "Si", "Si", "Si", "Si", "Ge", "Si", "Ge", "Si", "Ge", "Sn", "Si"], "positions_A": [[0.047, 0.012, 0.693], [1.969, 0.024, 2.08], [1.993, 1.964, 3.495], [7.949, 1.993, 4.865], [7.979, 0.005, 6.297], [1.997, 0.007, 7.704], [1.994, 1.992, 9.133], [0.003, 1.962, 10.564], [8.01, 3.987, 0.675], [1.995, 3.97, 2.106], [1.989, 6.024, 3.454], [0.001, 5.997, 4.889], [7.984, 3.99, 6.292], [1.992, 3.988, 7.711], [1.993, 5.998, 9.129], [-0.005, 6.026, 10.563], [3.943, -0.004, 0.692], [6.017, 0.013, 2.053], [5.993, 1.993, 3.448], [4.031, 1.989, 4.861], [4.003, 0.004, 6.296], [5.99, -0.002, 7.716], [5.996, 1.987, 9.138], [3.993, 1.99, 10.545], [3.969, 4.001, 0.67], [5.989, 3.984, 2.077], [5.994, 5.999, 3.478], [3.987, 6.001, 4.88], [3.999, 3.991, 6.291], [5.996, 3.996, 7.724], [5.996, 6.002, 9.134], [4.0, 5.998, 10.545], [0.017, -0.001, 11.972], [1.969, -0.011, 13.32], [1.987, 1.971, 14.681], [8.009, 1.995, 16.141], [7.98, 3.994, 11.939], [1.992, 4.005, 13.329], [1.988, 6.018, 14.733], [0.009, 5.99, 16.19], [3.977, -0.001, 11.978], [6.024, 0.028, 13.371], [6.004, 1.996, 14.779], [3.979, 1.998, 16.108], [4.006, 3.993, 11.949], [6.0, 3.963, 13.383], [6.003, 5.99, 14.768], [3.988, 5.987, 16.163], [0.039, 0.013, 17.525], [2.028, 7.965, 18.851], [2.004, 1.97, 20.216], [7.979, 1.874, 21.533], [0.052, 0.049, 23.018], [1.976, 0.043, 24.427], [2.012, 1.976, 25.838], [0.035, 1.992, 27.162], [0.045, 3.977, 17.536], [2.005, 4.019, 18.904], [2.026, 6.022, 20.255], [0.144, 6.119, 21.665], [0.041, 3.949, 23.012], [2.053, 3.963, 24.556], [1.898, 6.02, 25.739], [0.016, 6.0, 27.17], [3.958, 0.016, 17.475], [5.967, 0.098, 18.784], [5.988, 1.961, 20.263], [4.005, 1.967, 21.681], [3.949, 7.979, 23.093], [6.019, 0.015, 24.406], [5.979, 1.974, 25.885], [3.96, 1.971, 27.208], [3.956, 3.974, 17.518], [5.992, 3.885, 18.837], [5.975, 6.014, 20.319], [3.863, 6.021, 21.761], [3.944, 4.008, 23.106], [5.935, 3.984, 24.532], [6.099, 6.02, 25.792], [3.987, 6.022, 27.227], [0.049, 0.014, 28.502], [1.964, 7.988, 29.946], [1.926, 1.999, 31.301], [7.979, 1.973, 32.729], [0.045, 3.982, 28.493], [1.967, 3.999, 29.931], [1.983, 5.994, 31.294], [0.124, 6.022, 32.763], [3.952, 0.137, 28.661], [6.034, 0.13, 29.862], [6.06, 1.99, 31.343], [4.006, 1.994, 32.64], [3.955, 3.862, 28.618], [6.03, 3.865, 29.862], [5.997, 5.999, 31.335], [3.862, 5.997, 32.729]]}, "run_times": ["r²SCAN+rVV10 relaxation of a strained layer in VASP, 2 runs (32 atoms): 1,709 to 3,412 s each on 16 vCPUs (AMD EPYC).", "r²SCAN and HSE06 levels of a strained layer in VASP, 2 runs (32 atoms): 1,527 to 5,199 s each on 16 vCPUs (AMD EPYC).", "r²SCAN levels of a strained layer, without and with spin–orbit coupling, in VASP, 2 runs (32 atoms): 536 to 1,207 s each on 16 vCPUs (AMD EPYC).", "r²SCAN relaxation of the superlattice in VASP (96 atoms): 1,321 s on 60 vCPUs (Intel Xeon)."]}